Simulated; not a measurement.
{"formula": "KHgMnBr5", "space_group": "C2/c", "property": "refractive index and optical absorption", "method": {"name": "r²SCAN+U+rVV10 by independent particles, moved to HSE06's gap, without excitons, local fields, phonons or spin–orbit coupling", "program": "dft", "known_error": "We have no test on magnets, and in our tests on 54 other crystals with direct gaps over 1.2 eV, it missed the refractive index measured below the gap by 3% on average."}, "notes": ["In a magnet one shift for all transitions is crude, and those within an ion's own shell, which colour many such crystals, are missing. If p, d or f levels of Hg form a band edge, spin–orbit coupling mixes them, which can brighten a weak or forbidden transition, though not one that parity forbids, and can shrink the spread between polarisations.", "The onsets share the error of HSE06's gap. We have no test on such magnets, and in our tests on 44 magnetic insulators of 3d metals HSE06 missed the measured gap by 0.7 eV on average.", "The remaining notes are on the crystal's structure and ground state.", "In our tests on five chlorides and bromides, the gap in r²SCAN with a U was up to 1.5 eV too narrow.", "r²SCAN+U+rVV10 can choose the wrong magnetic order, or give one to a crystal that really has none."], "values": {"refractive_index_at_long_wavelengths": 1.95, "electronic_permittivity": 3.79, "refractive_index_at_589_nm": 2.05, "refractive_index_at_589_nm_by_polarisation": {"nearly perpendicular to the bc plane": 2.0, "along b": 2.03, "at 5° from c": 2.13}, "birefringence_at_long_wavelengths": 0.106, "birefringence_at_589_nm": 0.133, "abbe_number": null, "onset_of_direct_absorption_at_1_per_μm_eV": 2.78, "onset_above_band_gap_eV": 0.24, "onset_of_direct_absorption_at_10_per_μm_eV": 3.2, "direct_absorption_at_589_nm_per_μm": 0, "efficiency_of_an_ideal_solar_cell_0.5_μm_thick_by_direct_absorption_percent": 7.1}, "structure": {"cell": {"a": 9.24, "b": 12.504, "c": 9.556, "beta": 111.1}, "sites": [["K", "4e", 0, 0.3576, 0.25], ["Hg", "4a", 0, 0, 0], ["Mn", "4e", 0, 0.6826, 0.25], ["Br", "4e", 0, 0.0907, 0.25], ["Br", "8f", 0.1338, 0.2045, 0.618], ["Br", "8f", 0.1786, 0.4318, 0.9573]], "relaxed_in": "r²SCAN+U+rVV10 (U = 1.7 eV on Mn)", "starting_structure": "a calculated one from the Alexandria database"}, "ground_state": {"method": "r²SCAN+U+rVV10", "program": "dft", "energy_above_hull_meV_per_atom": 62, "magnetic_order": "antiferromagnetic"}, "notes_on_the_results": {"notes": ["Every transition is moved up by 0.65 eV, which makes the least direct gap 2.55 eV, as in HSE06. That is also its band gap.", "The transition across r²SCAN+U+rVV10's least direct gap is forbidden or nearly so: its Kane energy 2|p|²/m is under 0.01 eV. The first transition at that point whose mean Kane energy is 1 eV or more lies 0.25 eV higher.", "Some polarisation reaches 1 per μm at 2.76 eV, and at 2.87 eV all of them do, a spread of 0.11 eV. The first polarisation lies at 50° from a and the last along b, 90° apart.", "Up to 10 eV, the mean ε₂, smoothed by 0.1 eV, has peaks of 2.2 at 4.0 eV, 2.9 at 6.3 eV and 4.2 at 8.0 eV.", "The mean index rises by 0.1192 from 656 to 486 nm, for an Abbe number of 8.8, which doesn't count, since the crystal absorbs at or near those wavelengths.", "Sunlight (AM1.5G) offers 5.7 mA/cm² above the band gap of 2.55 eV, of which a film 500 nm thick on a mirror, with no reflection at its front, absorbs 3.5. With only the radiative loss of a perfect absorber with that gap, a film's efficiency would be 7.1%."]}, "run_times": {"this_property": ["HSE06 single point with band energies (32 atoms, 6 k-points, bands at 6 k-points, spin-polarised): 2.0 min on 32 vCPUs (Intel Xeon).", "r²SCAN+U+rVV10 single point with independent-particle optics (32 atoms, 48 k-points, 24-point k-mesh for the optics, 355 bands, k·p interpolation between the k-points, spin-polarised): 6.6 min on 16 vCPUs (Intel Xeon).", "r²SCAN+U+rVV10 single point with independent-particle optics (32 atoms, 48 k-points, 1 k-point for the optics, 82 empty bands, spin-polarised): 1.9 min on 16 vCPUs (Intel Xeon).", "Together these used 3.3 vCPU-hours."]}}